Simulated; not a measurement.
{"formula": "Au5AlSn2", "space_group": "C2/m", "property": "Mössbauer parameters", "of": {"nucleus": "119Sn"}, "method": {"name": "r²SCAN", "program": "dft", "known_error": "In our tests its isomer shifts missed 27 measured ones by 0.12 mm/s on average, and its splittings were typically a quarter off, and too large for tin(II)."}, "notes": ["The parameters are for atoms at rest. Velocities are for the γ ray of 23.87 keV. The splitting has the sign of eQVzz, for the excited level's tabulated quadrupole moment Q of −132 mb (Stone, IAEA, INDC(NDS)-0833, 2021).", "The isomer shift is against CaSnO₃ or SnO₂, from the density at the nucleus by a straight line that is fitted to the measured shifts of 27 sites. How well it ranks similar crystals hasn't been tested.", "Spin–orbit coupling is left out, which can move the gradients at and beside Au and Sn. In our tests it moved some heavy elements' by next to nothing, and Bi's in Bi₂Se₃ by over half.", "Where the asymmetry is near 1, the signs and Vzz's axis say little."], "structure": {"cell": {"a": 9.05, "b": 7.046, "c": 5.181, "beta": 98.07}, "sites": [["Au", "2a", 0, 0, 0], ["Au", "8j", 0.119, 0.3001, 0.3236], ["Al", "2c", 0, 0, 0.5], ["Sn", "4i", 0.326, 0, 0.1615]], "relaxed_in": "r²SCAN", "starting_structure": "a calculated one from the Alexandria database"}, "values": {"sites": {"Sn": {"isomer_shift_mm_per_s": 2.6, "quadrupole_splitting_mm_per_s": 0.66, "Vzz_1e21_V_per_m2": -7.2, "asymmetry": 0.81, "Vzz_axis": "at 64° to its shortest bond (to Au)"}}}, "ground_state": {"method": "r²SCAN", "program": "dft", "energy_above_hull_meV_per_atom": 115, "magnetic_order": "none"}, "notes_on_the_results": {"notes": ["By Löwdin's projections, Sn's valence shell holds 1.75 s and 2.63 p electrons, of which the p orbital along the axis of Vzz holds 0.96 electrons, and the two across it 0.83 each on average. These counts move charge from anions to cations, so they compare only between sites with like neighbours, and to about 0.03 electron. In our tests an imbalance of under 0.2 electron followed the gradient poorly. In a few test crystals an s electron was worth about +3.6 mm/s of shift, and a p electron −0.4."]}, "run_times": {"this_property": ["r²SCAN single point with electric field gradients, 2 runs (8 atoms): 12 s (1,200 k-points) and 23 s (2,548 k-points) on 16 vCPUs (AMD EPYC).", "r²SCAN single point (8 atoms, 600 k-points): 11 s on 16 vCPUs (AMD EPYC).", "Together these used 12 vCPU-minutes."]}}